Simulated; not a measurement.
{"formula": "Y8Al", "space_group": "I4/mmm", "property": "altermagnetism and spin splitting", "method": {"name": "r²SCAN", "program": "dft", "known_error": "Its classing of a given order agreed with a second analysis for all 137 antiferromagnets in our tests, so it is as sure as the calculated order and structure."}, "caution": "The crystal's structure or ground state is in some doubt; see the notes after the results.", "structure": {"cell": {"a": 10.766, "c": 4.832}, "sites": [["Y", "8h", 0.3414, 0.3414, 0], ["Y", "8i", 0.3307, 0, 0], ["Al", "2a", 0, 0, 0]], "relaxed_in": "r²SCAN", "starting_structure": "a calculated one from the Alexandria database"}, "values": {"is_altermagnet": false, "largest_spin_moment_within_a_sphere_μB": 0.32, "best_other_order_less_best_altermagnet_meV_per_magnetic_atom": -15}, "ground_state": {"method": "r²SCAN", "program": "dft", "energy_above_hull_meV_per_atom": 108, "magnetic_order": "antiferromagnetic", "kind_of_order_is_decided_in_this_method": false}, "notes_on_the_results": {"notes": ["In the calculated order, spins are parallel out to 3.41 Å, and opposed in half of the Y1–Y2 pairs at 3.49 Å and in none of the Y2–Y2 pairs at 3.65 Å. An element's sites are numbered as they come in the structure. The real crystal's pattern can be another.", "It isn't an altermagnet, since a translation takes one spin's atoms to the other's, which makes the two spins' bands the same at every k-point. Of the orders that were searched, the best altermagnet lies 15 meV per magnetic atom higher. That compares the best order of each sort on the structure and k-points of the search's rougher runs, and so leaves out what each gains by relaxing.", "The remaining notes are on the crystal's structure and ground state.", "The magnetic order is undecided, since the lowest states are too close to rank with confidence. DFT often gives a metal weak moments that the real one lacks, so this one's may not be real.", "In its magnetic order, a distortion strains the crystal by up to 0.2% and shifts atoms by up to 0.01 Å, which is averaged out in the structure that is given."]}}